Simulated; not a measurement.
{"material": "amorphous As₃₆Ge₂₄Te₄₀", "nominal_atomic_percent": {"As": 36.0, "Ge": 24.0, "Te": 40.0}, "how_its_cells_were_made": "A learned potential (a NEP) cooled 6 melts of about 100 atoms (starting temperature 1200 K) at 0.7 K/ps, under 0.3 GPa, and another, PET-MAD, annealed them. VASP, in r²SCAN+rVV10 without spin, then relaxed each glass's atoms and volume at 0 K. The melts were cooled under a load, which was chosen to bring six trial glasses near their measured densities. So fast a quench leaves more disorder than a real glass has, and the composition may really crystallise or unmix.", "cell": "Number 2 of 6. One cell's values scatter about the glass's.", "atoms_in_the_cell": {"As": 36, "Ge": 24, "Te": 40}, "structure": {"method": "A learned potential's quench, last relaxed in r²SCAN+rVV10 by our DFT code.", "cubic_cell_side_angstrom": 14.418, "positions_angstrom": {"As": [[12.82, 12.77, 11.4], [1.95, 12.42, 13.9], [6.31, 8.33, 7.58], [5.93, 7.57, 0.61], [7.24, 9.31, 13.76], [9.06, 6.53, 13.09], [10.7, 9.39, 12.23], [9.47, 12.68, 8.29], [3.66, 11.17, 0.83], [13.87, 1.34, 4.43], [7.98, 12.16, 6.39], [10.13, 8.56, 6.24], [0.54, 10.4, 14.14], [9.21, 11.3, 11.76], [5.28, 6.07, 7.81], [9.53, 8.6, 14.32], [11.42, 0.89, 7.85], [0.68, 4.34, 3.66], [8.66, 10.61, 9.46], [4.45, 6.02, 5.41], [3.05, 6.75, 8.69], [11.82, 0.08, 3.76], [10.16, 1.45, 5.79], [6.97, 14.23, 3.38], [13.76, 7.42, 7.57], [7.12, 10.97, 3.31], [11.7, 1.13, 0.32], [0.07, 6.73, 3.9], [10.48, 13.41, 11.41], [2.21, 6.6, 6.31], [4.37, 0.6, 9.43], [10.4, 1.61, 2.41], [6.64, 1.47, 7.11], [3.72, 10.08, 4.6], [2.44, 6.03, 14.11], [13.01, 3.6, 4.91]], "Ge": [[12.82, 10.67, 12.73], [4.56, 6.84, 13.08], [9.26, 3.77, 9.0], [1.44, 8.35, 12.75], [8.01, 0.07, 5.63], [7.73, 0.24, 8.99], [12.48, 8.05, 9.57], [4.65, 13.78, 4.31], [8.51, 3.06, 6.79], [0.37, 10.17, 2.23], [5.37, 8.31, 5.29], [12.9, 7.14, 2.07], [11.89, 3.52, 2.76], [10.97, 5.45, 14.14], [9.97, 14.09, 13.73], [3.5, 3.7, 10.99], [2.02, 14.18, 9.72], [7.48, 11.24, 0.84], [10.7, 9.47, 8.49], [2.27, 9.07, 6.33], [3.19, 13.01, 2.42], [8.32, 7.08, 7.04], [4.06, 2.41, 2.68], [13.78, 1.06, 6.9]], "Te": [[3.69, 4.94, 2.04], [9.48, 11.71, 4.25], [14.02, 0.14, 12.89], [12.29, 9.61, 2.66], [1.06, 12.16, 3.81], [4.49, 12.02, 6.28], [10.59, 5.85, 2.38], [11.73, 6.48, 6.24], [5.97, 12.93, 9.88], [1.46, 4.3, 12.48], [14.09, 3.45, 1.37], [3.2, 3.48, 8.31], [2.73, 0.85, 1.07], [3.34, 1.51, 5.05], [5.68, 12.88, 14.3], [14.08, 9.71, 6.29], [12.98, 13.43, 1.59], [8.02, 5.12, 5.27], [13.17, 6.88, 13.84], [12.42, 5.84, 10.85], [7.33, 8.36, 3.53], [3.23, 9.48, 8.7], [4.23, 1.36, 11.9], [7.45, 5.45, 0.46], [8.26, 2.09, 10.79], [0.22, 1.51, 10.56], [5.5, 5.37, 11.14], [2.37, 12.06, 11.3], [7.61, 0.62, 13.56], [3.9, 9.22, 12.17], [1.95, 8.06, 2.56], [1.12, 13.58, 7.3], [10.01, 11.98, 0.84], [6.66, 2.33, 2.74], [12.05, 11.65, 7.81], [10.54, 3.2, 13.1], [8.8, 6.27, 9.47], [14.29, 9.65, 10.69], [0.41, 3.46, 7.84], [11.83, 3.35, 8.98]]}}, "density": {"method": "The volume that VASP's r²SCAN+rVV10 gave after the learned potential's quench.", "known_error": "It was about 4% under the measured density in 32 chalcogenide glasses and films.", "g_per_cm3": 5.29}, "thermal_conductivity": {"method": "Calculated by the harmonic theory of Allen and Feldman, in r²SCAN+rVV10 without spin, by our plane-wave PAW DFT code. That relaxed the cell's atoms again at its volume, to 0.003 eV/Å, and found its force constants by perturbation theory, at 300 eV and Γ. They were interpolated to 4×4×4 wavevectors. The long-ranged forces of the Born charges are left out in this cell, where the filled and empty levels at that k-point, which may be a defect's, lie within 0.5 eV, and the levels there are smeared by 0.05 eV. A mode's diffusivity sums its couplings to the others by the heat flux, and we gave that sum's delta function a Gaussian's standard deviation of 0.37 meV, which is four spacings of the lower half of the modes. The modes have Bose–Einstein statistics, and the structure is frozen at every temperature. Anharmonicity, the long free paths of sound waves, any electrons' heat and a film's interfaces are left out.", "known_error": "It usually reads low, and it failed its check on changes. For about 35 chalcogenide glasses and films at room temperature, it gave a median of about 0.75 of the measured value, and 0.6 to 1.15 for eight in ten. Most bulk selenides read about 0.7, as did Ge₂Sb₂Te₅, the best-measured film, while one laboratory's films and two Te-rich glasses mostly read high. It followed the changes among bulk Ge–Ga–Se glasses, but among like tellurides it did worse than assuming none. Other temperatures are unchecked, and many such glasses soften or crystallise below 600 K.", "at_300_k_w_per_m_k": 0.151, "along_x_y_and_z_at_300_k_w_per_m_k": [0.158, 0.149, 0.145], "by_temperature_w_per_m_k": {"100 K": 0.138, "150 K": 0.146, "200 K": 0.149, "250 K": 0.15, "300 K": 0.151, "400 K": 0.152, "500 K": 0.152, "600 K": 0.152}}, "run_times": ["r²SCAN+rVV10 relaxation, perturbation theory and Allen–Feldman sums in our DFT code (100 atoms): 930 s on 16 vCPUs (AMD EPYC)."]}